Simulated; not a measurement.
{"formula": "IrBiP", "space_group": "P2_1/c", "property": "orbital make-up of the electronic states", "method": {"name": "r²SCAN, with Löwdin's projections of the states", "program": "our DFT code", "known_error": "In our tests on 61 crystals, our DFT code and VASP agreed within 0.05 eV on a centre and 1 point on a share nine times in ten, but another choice of orbitals often changes a share by 10 to 60% of itself, and typically moves a centre by 0.1 eV, or by 0.3 for an early metal's d and 0.7 for a metal's p."}, "notes": ["Our DFT code projects the states on free atoms' orbitals, made orthogonal by Löwdin's method, and our own script averages over energy, so counts and shares are approximate.", "A shell's centre is the mean energy of the middle 80% of its filled states, over all its element's atoms, and its marks are the means around their 10% and 90% points. Its count includes its share of the bonds, so a formally empty shell has one too.", "Energies are from the valence-band top, and states are counted down to −12 eV, or −17 for Bi 6s, Bi 6p and P 3p. A shell may have gaps between its marks, so its centre is a mean and needn't be a level. Weight in a distant band can pull a mark far out, and the centre too.", "The shares of the highest filled and the lowest empty state are means over any states that are degenerate with them. Those within 0.3 eV can differ, since a flatter band nearby can outweigh that state.", "The rest of the states lies in shells that aren't named, such as most elements' outer s, or in no orbital, as between the atoms. Most metals' empty p shells aren't projected on, so their neighbours' counts and shares take in part of that weight.", "These states are calculated without spin–orbit coupling, which would split Bi 6p and Ir 5d.", "The remaining notes are on the crystal's structure and ground state.", "Without spin–orbit coupling, the gap in r²SCAN of a compound of Pb, Bi or Po can be far wider than the real one, as it is in PbTe and Bi₂Te₃."], "values": {"filled_shells": {"Ir 5d": {"electrons_per_atom": 7.9, "centre_eV": -3.53, "lower_mark_eV": -6.1, "upper_mark_eV": -1.6}, "Bi 6s": {"electrons_per_atom": 1.8, "centre_eV": -11.14, "lower_mark_eV": -13.1, "upper_mark_eV": -6.4}, "Bi 6p": {"electrons_per_atom": 3.1, "centre_eV": -3.4, "lower_mark_eV": -8.0, "upper_mark_eV": -0.9}, "P 3p": {"electrons_per_atom": 3.5, "centre_eV": -4.35, "lower_mark_eV": -7.2, "upper_mark_eV": -1.2}}, "shares_within_0.3_eV_of_the_valence_band_top_percent": {"Bi 6p": 40, "P 3p": 30, "Ir 5d": 20, "Bi 6s": 1, "the rest": 9}, "shares_within_0.3_eV_of_the_conduction_band_bottom_percent": {"Ir 5d": 44, "P 3p": 16, "Bi 6p": 14, "Bi 6s": 8, "the rest": 18}, "shares_of_the_highest_filled_state_percent": {"P 3p": 38, "Bi 6p": 37, "Ir 5d": 13, "Bi 6s": 2, "the rest": 10}, "shares_of_the_lowest_empty_state_percent": {"Ir 5d": 50, "P 3p": 15, "Bi 6s": 9, "Bi 6p": 7, "the rest": 19}}, "structure": {"cell": {"a": 6.415, "b": 6.31, "c": 6.387, "beta": 112.63}, "sites": [["Ir", "4e", 0.1953, 0.0253, 0.2001], ["Bi", "4e", 0.3444, 0.6243, 0.1426], ["P", "4e", 0.1435, 0.14, 0.8321]], "relaxed_in": "r²SCAN", "starting_structure": "a calculated one from the Open Quantum Materials Database"}, "ground_state": {"method": "r²SCAN", "program": "our DFT code", "energy_above_hull_meV_per_atom": 9, "magnetic_order": "none"}, "run_times": {"this_property": ["Our DFT code, r²SCAN single point with density of states (12 atoms, 5×5×5 k-mesh, 900-point k-mesh for the density of states): 33 s on 16 vCPUs (AMD EPYC)."]}}